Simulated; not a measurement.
{"formula": "MgZnGa2", "space_group": "P4/mmm", "property": "plasma frequency and Fermi velocity", "method": {"name": "r²SCAN", "program": "The DFT code and BoltzTraP2 26.3.1", "known_error": "In our tests on 28 metals, its plasma frequencies missed the measured ones by 13% in the median and were mostly too high, most of all in the magnets Fe and FeSn, at 1.7 and 2.6 times the measured."}, "notes": ["BoltzTraP2 interpolated the bands from 270 irreducible k-points. The sums over the Fermi surface are at 300 K, without spin–orbit coupling. The plasma frequency is Drude's, unscreened. All electrons are taken to have one mean free path λ, which isn't calculated. Correlations that make electrons heavier are left out."], "values": {"plasma_frequency_eV": 10.48, "rms_fermi_velocity_1e5_m_per_s": 15.5, "resistivity_times_mean_free_path_1e-16_ohm_m2": 7.13, "lowest_plasma_frequency_eV": 9.93, "highest_plasma_frequency_eV": 10.75, "resistivity_times_mean_free_path_along_best_axis_1e-16_ohm_m2": 6.81, "resistivity_times_mean_free_path_along_worst_axis_1e-16_ohm_m2": 7.89}, "structure": {"cell": {"a": 4.071, "c": 4.078}, "sites": [["Mg", "1a", 0, 0, 0], ["Zn", "1c", 0.5, 0.5, 0], ["Ga", "2e", 0, 0.5, 0.5]], "relaxed_in": "r²SCAN", "starting_structure": "a calculated one from the Alexandria database"}, "ground_state": {"method": "r²SCAN", "program": "dft", "energy_above_hull_meV_per_atom": 81, "magnetic_order": "none"}, "notes_on_the_results": {"notes": ["The plasma frequency is 10.75 eV in the ab plane and 9.93 along c, with a root mean square of 10.48. On their own k-mesh, these sums have 0.29 states per eV and atom at the Fermi level.", "The resistivity times λ is 6.81 × 10⁻¹⁶ Ω m² in the ab plane and 7.89 along c, with a harmonic mean of 7.13.", "The remaining notes are on the crystal's structure and ground state.", "Another structure of this formula, one from Alexandria in space group Pnma, lies 45 meV per atom below the crystal."]}, "run_times": {"this_property": ["r²SCAN single point with band energies, 3 runs (4 atoms, 640 k-points): from 9 s (bands at 115 k-points) to 17 s (bands at 320 k-points) on 4 vCPUs (Intel Xeon), summing to 37 s.", "BoltzTraP2, band interpolation and Boltzmann transport, 2 runs (4 atoms, 6 bands): 9 s (115 irreducible k-points) and 10 s (270 irreducible k-points) on 4 vCPUs (Intel Xeon).", "Together these used 3.7 vCPU-minutes."]}}